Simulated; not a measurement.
{"formula": "AuRhS2", "space_group": "R-3m", "property": "surface energy and band edges", "of": {"face": "(1 1 -2 0)", "termination": "AuRhS2, with AuRhS2 at 1.77 Å beneath it as cut"}, "method": {"name": "r²SCAN on a slab, with HSE06 for the band edges that are marked so", "program": "dft", "known_error": "In our tests on ten faces, ionisation energies were on average 0.4 eV off in HSE06 and 0.8 in r²SCAN, and up to 1.1 and 1.7 too low (MgO), and seven faces' affinities 0.3 and 0.4 eV off on average, and up to 0.9 and 1.2; the surface energy is untested."}, "notes": ["The band edges are the crystal's own, and leave out the face's states in the gap.", "The cut breaks 9.3 Rh–S (2.37 Å) bonds per nm², for the two new faces together.", "The slab is bare and stoichiometric. A learned potential (PET-OMat) chose its cut and starting positions, from which r²SCAN relaxed it, with its middle held. A reconstruction may have been missed.", "The values leave out spin–orbit coupling."], "values": {"surface_energy_J_per_m2": 0.9, "ionisation_energy_eV": 5.85, "electron_affinity_eV": 4.93, "ionisation_energy_hse06_eV": 6.21, "electron_affinity_hse06_eV": 4.6, "gap_at_face_eV": 0.37, "filled_surface_states_above_valence_top_eV": 0.25, "empty_surface_states_below_conduction_bottom_eV": 0.3, "tensile_surface_stress_averaged_over_directions_N_per_m": 0.5, "outer_atoms_move_out_from_slab_middle_A": {"Au": -0.46, "Rh": -0.19, "S": -0.03}}, "structure": {"cell": {"a": 3.548, "c": 20.897}, "sites": [["Au", "3a", 0, 0, 0], ["Rh", "3b", 0, 0, 0.5], ["S", "6c", 0, 0, 0.1099]], "relaxed_in": "r²SCAN", "starting_structure": "a calculated one from the Open Quantum Materials Database", "slab": {"atoms": 40, "thickness_A": 17.7, "surface_cell": {"a": 6.15, "b": 7.26, "gamma": 73.6}}}, "ground_state": {"method": "r²SCAN", "program": "dft", "energy_above_hull_meV_per_atom": 0, "magnetic_order": "none"}, "notes_on_the_results": {"notes": ["The band edges in HSE06 rest on its gap for the crystal, of 1.61 eV. In our tests on eight semiconductors of Ru or Ir, HSE06's gaps were 0.3 eV wider than measured on average, and r²SCAN's were the nearer in six.", "The remaining notes are on the crystal's structure and ground state.", "At its size, the gap in r²SCAN is typically 20 to 40% too narrow, by our tests, and can be under half the real one."]}, "run_times": {"this_property": ["The learned potential PET-OMat, first guess at the structure, which DFT may not use (4 atoms): 8 s on 4 vCPUs (Intel Xeon).", "The learned potential PET-OMat, screening and relaxations of candidate slabs, 3 runs (at most 128 atoms): from 27 s (1 face) to 3.0 min (12 faces) on 16 vCPUs, summing to 4.4 min.", "r²SCAN relaxation in a fixed cell, 6 runs (cell with vacuum): from 12 s (20 atoms, 15 k-points, 6 steps) to 79 s (72 atoms, 12 k-points, 5 steps) on 16 vCPUs (AMD EPYC), summing to 3.3 min.", "r²SCAN single point, 8 runs: from 8 s (4 atoms, 180 k-points) to 64 s (4 atoms, 3,024 k-points) on 4 vCPUs (AMD EPYC), summing to 3.0 min.", "r²SCAN single point, 8 runs (cell with vacuum): from 14 s (28 atoms, 20 k-points) to 2.5 min (36 atoms, 112 k-points) on 16 vCPUs (AMD EPYC), summing to 5.8 min.", "r²SCAN single point with band energies, 3 runs (cell with vacuum): from 27 s (28 atoms, 32 k-points, bands at 28 k-points) to 1.8 min (72 atoms, 16 k-points, bands at 20 k-points) on 16 vCPUs (AMD EPYC), summing to 2.9 min.", "r²SCAN single point with band energies, 2 runs (4 atoms, bands at 1 k-point): 4 s (100 k-points) and 5 s (256 k-points) on 4 vCPUs (AMD EPYC).", "HSE06 single point with band energies (4 atoms, 256 k-points, bands at 4 k-points): 20 s on 16 vCPUs (AMD EPYC).", "HSE06 single point, 3 runs (cell with vacuum): from 35 s (20 atoms, 15 k-points) to 2.6 min (48 atoms, 6 k-points) on 16 vCPUs (AMD EPYC), summing to 3.8 min.", "Together these used 5.7 vCPU-hours.", "These runs were for 4 cuts of its faces together."]}}